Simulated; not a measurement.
{"formula": "HgUO2(TeO3)2", "space_group": "C2/m", "property": "refractive index and optical absorption", "method": {"name": "r²SCAN+rVV10 by independent particles, moved to HSE06's gap, without excitons, local fields, phonons or spin–orbit coupling", "program": "dft", "known_error": "In our tests on 54 crystals with direct gaps over 1.2 eV, it missed the refractive index measured below the gap by 3% on average, while Abbe numbers were about a quarter too high, and absorption near the edge was often only half the measured."}, "notes": ["The onsets share the error of HSE06's gap.", "Coordinates of k are in the reciprocal axes of the conventional cell.", "The remaining notes are on the crystal's structure and ground state.", "Where empty 5f levels set the gap, that in r²SCAN+rVV10 can be far narrower than a hybrid functional's, and we haven't tested it against measurement.", "With spin–orbit coupling a gap in r²SCAN+rVV10 is usually too narrow, so it needn't be nearer the real one than the gap without."], "caution": "Some of these results are doubtful; see the notes after them.", "structure": {"cell": {"a": 12.568, "b": 5.942, "c": 5.453, "beta": 112.2}, "sites": [["Hg", "2a", 0, 0, 0], ["U", "2d", 0, 0.5, 0.5], ["Te", "4i", 0.2148, 0, 0.7047], ["O", "4i", 0.1616, 0, 0.9862], ["O", "4i", 0.4328, 0, 0.1437], ["O", "8j", 0.1225, 0.2269, 0.4844]], "relaxed_in": "r²SCAN+rVV10", "starting_structure": "a calculated one from the Alexandria database"}, "values": {"refractive_index_at_long_wavelengths": 2.03, "electronic_permittivity": 4.14, "refractive_index_at_589_nm": 2.08, "refractive_index_at_589_nm_by_polarisation": {"along b": 2.05, "nearly perpendicular to the bc plane": 2.05, "at 5° from c": 2.15}, "birefringence_at_long_wavelengths": 0.102, "birefringence_at_589_nm": 0.101, "abbe_number": 29, "onset_of_direct_absorption_at_1_per_μm_eV": 4.39, "onset_above_band_gap_eV": 0.53, "onset_of_direct_absorption_at_10_per_μm_eV": 4.8, "direct_absorption_at_589_nm_per_μm": 0, "efficiency_of_an_ideal_solar_cell_0.5_μm_thick_by_direct_absorption_percent": 0.0}, "ground_state": {"method": "r²SCAN+rVV10", "program": "dft", "energy_above_hull_meV_per_atom": 29, "magnetic_order": "none"}, "notes_on_the_results": {"notes": ["Every transition is moved up by 1.57 eV, which makes the least direct gap 3.91 eV, as in HSE06. The band gap in HSE06 is 3.87 eV, and without phonons nothing is absorbed between the two.", "The transition across r²SCAN+rVV10's least direct gap, at the zone-boundary point k = (1, 0, −0.5), is forbidden or nearly so: its Kane energy 2|p|²/m is under 0.01 eV. The first transition at that point whose mean Kane energy is 1 eV or more lies 2.06 eV higher.", "Direct absorption that is under 1 per μm, but can still matter in a thick piece, begins at the least direct gap of 3.91 eV.", "Some polarisation reaches 1 per μm at 4.30 eV, and at 4.48 eV all of them do, a spread of 0.19 eV. The first polarisation lies along b and the last at 4° from c, 90° apart.", "Up to 11 eV, the mean ε₂, smoothed by 0.1 eV, has a peak of 5.7 at 8.0 eV.", "Local fields would lower the index and the absorption most for light polarised perpendicular to its layers. In our tests on four layered semiconductors, that index less the one within the layers was 0.2 to 0.6 too high, so a large birefringence may be half the real one, and a small one many times too small or of the wrong sign. With an empty 5f shell, the real absorption can begin far under HSE06's gap. UO₃'s begins about 1 eV under it (Wei et al., Chem. Sci. 16, 6744, 2025), and uranyl salts absorb from 2.5 eV (Skrodzki et al., Sci. Rep. 8, 11629, 2018), though our HSE06 gives UO₂F₂ a gap of 5.0 eV. If p, d or f levels of Hg, uranium and Te form a band edge, spin–orbit coupling mixes them, which can brighten a weak or forbidden transition, though not one that parity forbids, and can shrink the spread between polarisations. r²SCAN+rVV10 misplaces the f levels of uranium, so the transitions from or to them are unreliable.", "Spin–orbit coupling, which is left out, narrows the least direct gap by 0.17 eV, and may move the onsets by as much.", "A uranyl group also absorbs light from about 2.5 eV (Skrodzki et al., 2018, Sci. Rep. 8, 11629), by an excitation within the group, which a band gap leaves out."]}, "run_times": {"this_property": ["HSE06 single point with band energies (12 atoms, 48 k-points, bands at 3 k-points): 1.7 min on 16 vCPUs (Intel Xeon).", "r²SCAN+rVV10 single point with independent-particle optics (12 atoms, 96 k-points, 48-point k-mesh for the optics, 109 bands, k·p interpolation between the k-points): 86 s on 4 vCPUs (Intel Xeon).", "r²SCAN+rVV10 single point with independent-particle optics (12 atoms, 96 k-points, 1 k-point for the optics, 31 empty bands): 53 s on 4 vCPUs (Intel Xeon).", "Together these used 37 vCPU-minutes."]}}